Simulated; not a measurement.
{"formula": "Sr2Bi3", "space_group": "Pnna", "property": "relaxed structure and formation energy", "method": {"name": "r²SCAN+rVV10", "program": "dft", "known_error": "On compounds with a large volume per atom in our tests, it missed measured formation enthalpies by 0.06 eV per atom and volumes by 1.7% on average. Its competing phases and elements may have used one too. Put on one zero, their energies agreed within 0.13 meV per atom in nine of ten, but about one magnetic run in fifty ended in another state."}, "notes": ["A learned potential took the relaxation's first steps, and DFT finished it. No distortion of lower symmetry was looked for, except any that an order of spins or orbitals brings, so the crystal may be unstable against one.", "The values with spin–orbit coupling rest on a further run, with no atom moved. All the others leave it out.", "The hull is built from a list of measured and predicted phases of these elements, in the same method. Most of those were relaxed by a learned potential and then loosely by DFT, which in a few left the potential's cell as it was.", "Without spin–orbit coupling, which lowers free atoms of Tl, Pb, Bi and Po, the cohesive energy is too high.", "The states at the Fermi level are averaged over about 0.1 eV.", "A label such as Sr1 counts that element's sites, in the structure's order."], "values": {"formation_energy_eV_per_atom": -0.855, "energy_above_hull_meV_per_atom": 0, "cohesive_energy_eV_per_atom": 3.16, "band_gap_eV": 0.0, "states_at_fermi_level_per_eV_per_atom": 0.26, "unenhanced_sommerfeld_coefficient_mJ_per_K2_per_mol_of_atoms": 0.62, "density_g_per_cm3": 7.6, "volume_Å3_per_atom": 35.05, "magnetic_order": "none", "formation_energy_with_spin_orbit_eV_per_atom": -0.85, "band_gap_with_spin_orbit_eV": 0.0, "states_at_fermi_level_with_spin_orbit_per_eV_per_atom": 0.3, "dimensions_of_bonding": 3, "is_polar": false, "nearest_neighbours_Å": {"Bi–Bi": 3.09, "Sr–Bi": 3.41}, "neighbours": {"Sr1": "8 Bi at 3.45 to 3.76 Å [2 more Bi at 4.20 Å]", "Sr2": "8 Bi at 3.41 to 3.58 Å", "Bi1": "2 Bi at 3.30 Å and 6 Sr (4 at 3.49 and 2 at 3.58 Å)", "Bi2": "3 Bi (1 at 3.09, 1 at 3.30 and 1 at 3.41 Å) and 5 Sr at 3.41 to 3.76 Å [1 more Sr at 4.20 Å]"}, "lowest_mixture_of_other_formulas": [{"formula": "SrBi2", "space_group": "P2_1/m", "share_of_atoms": 0.65, "formation_energy_eV_per_atom": -0.726, "structure_is_by_analogy": true}, {"formula": "Sr11Bi10", "space_group": "I4/mmm", "share_of_atoms": 0.35, "formation_energy_eV_per_atom": -1.06, "structure_is_from": "the Materials Project"}], "energy_above_that_mixture_meV_per_atom": -12}, "measured": ["Measured at an unlisted temperature: a = 15.631 Å, b = 6.793 Å and c = 6.599 Å (Kuromoto et al., Chemistry of Materials 4, 435, 1992; COD 4002360). The relaxed volume is the same. In the measured cell, the relaxed fractional coordinates put every atom within 0.03 Å of its measured place.", "Measured: volume 35.03 Å³/atom (diffraction)."], "structure": {"cell": {"a": 15.586, "b": 6.802, "c": 6.612}, "sites": [["Sr", "4c", 0.25, 0, 0.06], ["Sr", "4d", 0.0005, 0.25, 0.25], ["Bi", "4d", 0.4278, 0.25, 0.25], ["Bi", "8e", 0.1547, 0.0623, 0.5787]], "relaxed_in": "r²SCAN+rVV10", "before_relaxation": {"source": "a measured one from the Crystallography Open Database", "space_group": "Pnna", "cell": {"a": 15.631, "b": 6.793, "c": 6.599}, "sites": [["Sr", "4c", 0.25, 0, 0.057], ["Sr", "4d", 0.0001, 0.25, 0.25], ["Bi", "4d", 0.4294, 0.25, 0.25], ["Bi", "8e", 0.1539, 0.064, 0.5788]]}}, "notes_on_the_results": {"notes": ["The formation energy is relative to fcc Sr (ferromagnetic in r²SCAN+rVV10, unlike the real metal; the moments lower it by about 8 meV per atom) and rhombohedral Bi.", "An estimate puts this formula's other structure higher. It rests on a stored DFT result in the DFT code's r²SCAN, shifted by a fit to the scale of the DFT code's r²SCAN+rVV10. Only the shift depends on a structure that a learned potential relaxed. The nearest is in space group Immm, and is estimated to lie about 10 meV per atom higher.", "The relaxed crystal is itself among the listed phases, one from the Materials Project, and the Materials Project or the COD lists a sample in its space group.", "No moments survive from a start with parallel spins.", "Its electrons could fill whole bands, but these overlap the next by at least 1.27 eV."]}, "run_times": {"relaxation_and_ground_state": ["r²SCAN+rVV10 single point, 3 runs (20 atoms): from 10 s (18 k-points, spin-polarised) to 18 s (60 k-points, spin-polarised, light settings) on 16 vCPUs (AMD EPYC), summing to 39 s.", "r²SCAN+rVV10 relaxation, 2 runs (20 atoms): 20 s (144 k-points, 2 steps) and 22 s (60 k-points, 6 steps) on 16 vCPUs (AMD EPYC).", "r²SCAN+rVV10 single point with band energies (20 atoms, 72 k-points, bands at 94 k-points): 39 s on 16 vCPUs (AMD EPYC).", "r²SCAN+rVV10 single point with density of states (20 atoms, 36 k-points, 288-point k-mesh for the density of states): 28 s on 16 vCPUs (AMD EPYC).", "r²SCAN+rVV10+SOC single point with density of states (20 atoms, 36 k-points, 288-point k-mesh for the density of states): 92 s on 16 vCPUs (AMD EPYC).", "Together these used 64 vCPU-minutes."]}}